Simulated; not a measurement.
{"formula": "Ag3MnF8", "space_group": "C222", "property": "magnetic moments under pressure", "method": {"name": "r²SCAN+U (U = 1.7 eV on Mn), from cells of slightly less and more volume with the shape and atoms relaxed, at 0 K", "program": "dft", "known_error": "In our tests of r²SCAN on three strongly magnetic metals, the net moment's fall with pressure was within 12% of the measured one in two of them, but three times too small in YFe₂, and in 29 crystals whose d ln m/d ln V was 1 or more, another meta-GGA found no magnetic order in half, and typically differed by a factor of two in the rest."}, "notes": ["The remaining notes are on the crystal's structure and ground state.", "r²SCAN+U can choose the wrong magnetic order, or give one to a crystal that really has none."], "caution": "Some of these results are doubtful; see the notes after them.", "structure": {"cell": {"a": 5.555, "b": 10.588, "c": 6.802}, "sites": [["Ag", "2a", 0, 0, 0], ["Ag", "4k", 0.25, 0.25, 0.7555], ["Mn", "2d", 0, 0, 0.5], ["F", "4g", 0, 0.2033, 0], ["F", "4h", 0, 0.174, 0.5], ["F", "8l", 0.2271, 0.0059, 0.6901]], "relaxed_in": "r²SCAN+U (U = 1.7 eV on Mn)", "starting_structure": "a calculated one from the Alexandria database"}, "values": {"log_moment_slope_with_log_volume": -0.06, "hydrostatic_bulk_modulus_GPa": 21.4}, "ground_state": {"method": "r²SCAN+U", "program": "dft", "energy_above_hull_meV_per_atom": 75, "magnetic_order": "ferrimagnetic"}, "notes_on_the_results": {"notes": ["With 2% less and more volume (steps of 0.02 in ln V), and the shape and atoms relaxed, in the same magnetic order, the pressure changes by +0.47 and −0.39 GPa, which is a bulk modulus of 21.4 GPa. Each 1% of volume changes a by 0.77%, b by 0.32% and c by −0.09%.", "The integral of the spin density's size, which is 0.36 μB per atom, changes by +0.09% when squeezed and by −0.16% when stretched, so d ln m/d ln V is −0.06. The net moment doesn't change.", "In this method a strain lowers the structure's energy, so it is mechanically unstable, and these results are for it with its symmetry kept.", "The remaining notes are on the crystal's structure and ground state.", "The crystal lies 75 meV per atom above another structure of this formula, one built by analogy with a form of Cd₃MnF₈, in space group R-3.", "The crystal comes out as a metal with its U, which suits insulators: a U favours moments, and an order of charges or orbitals that would open a gap can be missed."]}, "run_times": {"this_property": ["r²SCAN+U relaxation in a fixed cell, 8 runs (12 atoms, 480 k-points, spin-polarised): from 37 s (2 steps) to 1.9 min (5 steps) on 16 vCPUs, summing to 9.3 min."]}}